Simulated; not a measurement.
{"formula": "Tl2PaTaO8", "space_group": "Cmmm", "property": "Bader charges", "method": {"name": "r²SCAN, with Bader's analysis of the density", "program": "our DFT code", "known_error": "In our tests on over 100 crystals, our DFT code's and VASP's mean charges of an element differed by 0.01 e in the median, and by about 0.3 e at most, in perchlorates, where our DFT code's match a calculation with all the electrons."}, "notes": ["Sites are numbered by element in the order of the structure's list, and are given only where an element's atoms differ by 0.05 e or more.", "A Bader charge is not an oxidation state: in a salt it's usually smaller, and in an alloy it also counts how the atoms share the space.", "Our own script averages the atoms' charges, and gives any maximum of the density on a bond between two like atoms of a non-metal or metalloid to those atoms.", "The values leave out spin–orbit coupling.", "The remaining notes are on the crystal's structure and ground state.", "Few compounds of Pa have been made, so a missing competing phase is likelier than usual.", "Where empty 5f levels set the gap, that in r²SCAN can be far narrower than a hybrid functional's, and we haven't tested it against measurement.", "With spin–orbit coupling a gap in r²SCAN is usually too narrow, so it needn't be nearer the real one than the gap without."], "structure": {"cell": {"a": 6.999, "b": 7.196, "c": 6.723}, "sites": [["Tl", "4k", 0, 0, 0.2601], ["Pa", "2b", 0.5, 0, 0], ["Ta", "2c", 0.5, 0, 0.5], ["O", "4g", 0.1994, 0, 0], ["O", "4h", 0.2164, 0, 0.5], ["O", "8n", 0, 0.3223, 0.2707]], "relaxed_in": "r²SCAN", "starting_structure": "a calculated one from the Alexandria database"}, "values": {"mean_charges_e": {"Tl": 1.72, "Pa": 2.99, "Ta": 3.02, "O": -1.18}, "charges_of_unlike_sites_e": {"O1": -1.14, "O2": -1.15, "O3": -1.22}, "mean_basin_volumes_Å3": {"Tl": 15.4, "Pa": 16.2, "Ta": 9.3, "O": 14.1}}, "ground_state": {"method": "r²SCAN", "program": "our DFT code", "energy_above_hull_meV_per_atom": 43, "magnetic_order": "none"}, "run_times": {"this_property": ["Our DFT code, r²SCAN single point with Bader charges (12 atoms, 216 k-points): 30 s on 4 vCPUs (Intel Xeon)."]}}